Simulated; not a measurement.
{"material": "amorphous Hf₅₀Zr₃₄Al₁₆ oxynitride with 23% N", "family": "amorphous high-κ oxides", "design": {"base": "Hf", "second": "Al", "second_percent": 16, "third": "Zr", "third_percent": 34, "fourth": null, "fourth_percent": 0, "nitrogen": 23}, "nominal_atomic_percent": {"Al": 5.88, "Hf": 18.37, "N": 14.55, "O": 48.71, "Zr": 12.49}, "method": "One cell of this glass, which learned potentials quenched from the melt and DFT then relaxed. One cell's values scatter about the glass's. Springs kept the hot anions from pairing. So fast a quench leaves more disorder than a real glass has, and the composition may really crystallise or unmix. VASP then calculated the cells in r²SCAN+rVV10 at one k-point, without spin. A cell counts as relaxed if no force is over 0.15 eV/Å. A learned potential proposes how the ions follow a strain or a field, and directions in which it slides are pinned. That can leave one cell's modulus a fifth too high. The moduli are Voigt's averages, an upper bound. Neighbours are counted within 1.32 times the cation's usual distance to its three nearest anions, and their means are over the cations. The mean bond length averages each kind of bond's median. The formation energy is from the elements' crystals and molecules, whose runs had their own cutoff and k-meshes, with no correction. The electrons' responses are plain r²SCAN's. The spectrum is of independent electrons on a finer mesh, with the empty bands raised by HSE06's shift. Tauc's line is fitted where α is 30,000 to 200,000 per cm, and no gap is given where it ends well below the cells' lowest transitions. The index is at 633 nm, from ε∞ in a finite field, with that spectrum's dispersion.", "check_against_measurements": {"summary": "Against measurements on dense films and bulk glasses of oxides and oxynitrides, this method's mean error, and its root-mean-square error in a change, were: density 1% low and 5% (45 cases); Young's modulus 18% low and 21% (29 cases); index 1% high and 3% (34 cases); dielectric constant κ 3% low and 37% (76 cases); Tauc gap 13% low and 23% (31 cases, and 1 with no value). Over amorphous materials of all sorts, they were 1% high and 2% for 50 bond lengths, and 1% high and 13% for 53 coordination numbers. No formation energy or thermal conductivity was compared.", "properties": {"density": {"bar": "met", "least_change_taken_as_resolved": "12%"}, "Young's modulus": {"bar": "missed, with an error in a change of 21% (23% among films), against a bar of 11% and 64% for predicting no change", "least_change_taken_as_resolved": "26%"}, "refractive index": {"bar": "missed, with an error in a change of 4.1% among films, against a bar of 3.5% and 19% for predicting no change", "least_change_taken_as_resolved": "7%"}, "dielectric constant κ": {"bar": "missed, with an error in a change of 37% (45% among films), against a bar of 15% and 90% for predicting no change", "least_change_taken_as_resolved": "57%"}, "Tauc gap": {"bar": "missed, with an error in a change of 23%, against a bar of 9% and 39% for predicting no change", "least_change_taken_as_resolved": "26%"}, "mean bond length": {"bar": "missed, with an error in a change of 2.7% among films, against a bar of 2% and 22% for predicting no change", "least_change_taken_as_resolved": "4%"}, "mean coordination number": {"bar": "missed, with an error in a change of 13% (15% among films), against a bar of 10% and 69% for predicting no change", "least_change_taken_as_resolved": "17%"}}}, "known_limit": "In the comparison with measurements, five of nine films with much La or Zr had a calculated κ of 1.6 to 1.8 times the measured one, though two of LaLuO₃ had a third too little. So a rise in κ that comes from adding either may not be real.", "atoms_in_the_cell": {"Al": 5, "Hf": 19, "N": 15, "O": 49, "Zr": 13}, "density_g_per_cm3": 7.468, "youngs_modulus_gpa": 128.76, "mean_coordination": 5.946, "mean_bond_length_angstrom": 2.103, "formation_energy_ev_per_atom": -3.126, "static_dielectric_constant": 21.013, "refractive_index": 2.256, "tauc_gap_ev": 3.872, "bulk_modulus_gpa": 127.327, "shear_modulus_gpa": 48.353, "electronic_dielectric_constant": 4.86, "hse06_gap_between_levels_at_gamma_ev": 3.649, "failures": [], "structure_from_the_learned_potential": {"cubic_cell_side_angstrom": 10.831, "positions_angstrom": {"Al": [[7.087, 8.52, 6.91], [9.077, 10.444, 2.844], [5.722, 10.178, 9.128], [2.07, 2.647, 3.38], [7.518, 3.951, 4.538]], "Hf": [[0.433, 5.362, 7.124], [5.573, 0.949, 3.201], [8.178, 2.163, 1.581], [1.381, 7.679, 10.197], [9.038, 9.898, 9.927], [3.722, 6.378, 1.246], [6.617, 8.781, 3.96], [0.309, 1.686, 0.388], [6.076, 6.719, 9.587], [6.3, 2.245, 6.614], [2.482, 4.089, 9.524], [4.233, 9.775, 6.053], [6.106, 3.627, 10.345], [2.526, 2.023, 6.145], [9.813, 4.635, 2.838], [1.568, 8.306, 6.854], [10.302, 2.373, 4.879], [2.453, 0.153, 8.873], [6.399, 9.391, 0.929]], "N": [[0.615, 3.399, 9.972], [5.588, 5.571, 0.437], [5.463, 7.935, 2.229], [8.041, 8.335, 0.403], [0.638, 3.866, 3.672], [3.915, 2.1, 2.951], [10.191, 0.783, 9.5], [8.657, 2.925, 3.426], [0.954, 6.599, 5.612], [7.265, 10.478, 2.636], [2.902, 3.588, 4.995], [8.671, 5.593, 1.306], [8.145, 8.81, 5.419], [1.348, 1.352, 4.558], [4.943, 10.129, 4.175]], "O": [[1.951, 2.008, 8.147], [10.756, 6.335, 0.025], [4.047, 3.049, 10.412], [1.778, 2.333, 1.642], [2.933, 8.191, 0.591], [6.141, 2.286, 1.294], [10.712, 6.511, 3.099], [2.004, 0.624, 10.752], [3.54, 7.967, 6.989], [8.032, 3.084, 10.611], [2.463, 10.522, 6.82], [7.586, 5.295, 9.432], [6.166, 4.677, 6.104], [8.112, 7.57, 3.121], [4.468, 1.272, 6.359], [9.99, 3.265, 1.214], [9.646, 4.259, 8.326], [1.966, 10.289, 2.452], [5.475, 8.62, 9.985], [3.913, 5.872, 4.872], [7.088, 10.705, 10.161], [8.51, 9.268, 8.087], [5.812, 9.682, 7.463], [2.661, 7.177, 2.861], [4.323, 0.33, 9.349], [2.532, 5.806, 10.547], [4.724, 5.752, 8.579], [10.218, 9.107, 2.947], [5.661, 7.987, 5.599], [10.812, 9.143, 5.837], [7.484, 0.725, 6.609], [10.378, 1.12, 6.634], [9.662, 0.374, 4.336], [6.262, 3.058, 8.429], [6.401, 4.869, 3.382], [2.552, 9.092, 4.756], [4.674, 10.659, 1.491], [8.23, 3.3, 6.141], [0.404, 3.41, 6.4], [9.542, 0.627, 1.42], [9.329, 6.316, 6.739], [2.279, 4.745, 7.733], [1.671, 9.167, 8.819], [6.794, 6.928, 7.596], [0.873, 6.963, 8.303], [8.739, 5.37, 4.47], [6.158, 2.524, 4.509], [10.655, 8.882, 0.005], [3.375, 4.779, 2.44]], "Zr": [[4.556, 3.949, 3.903], [9.111, 10.416, 6.383], [9.696, 7.571, 1.413], [3.478, 9.072, 2.737], [9.621, 7.256, 4.83], [7.907, 5.035, 7.37], [6.881, 6.229, 2.029], [1.928, 5.622, 4.064], [3.586, 1.537, 0.957], [0.916, 10.209, 4.13], [10.631, 2.367, 8.241], [4.795, 6.316, 6.56], [9.564, 4.645, 10.464]]}}, "structure_relaxed_by_dft": {"cubic_cell_side_angstrom": 10.826, "positions_angstrom": {"Al": [[7.088, 8.525, 6.911], [9.081, 10.442, 2.851], [5.726, 10.187, 9.124], [2.072, 2.634, 3.375], [7.505, 3.976, 4.548]], "Hf": [[0.423, 5.364, 7.104], [5.575, 0.958, 3.223], [8.154, 2.132, 1.575], [1.37, 7.652, 10.18], [9.043, 9.895, 9.953], [3.701, 6.369, 1.228], [6.628, 8.78, 3.964], [0.312, 1.679, 0.409], [6.081, 6.734, 9.577], [6.305, 2.231, 6.6], [2.471, 4.053, 9.507], [4.238, 9.805, 6.058], [6.105, 3.638, 10.323], [2.485, 2.065, 6.15], [9.798, 4.62, 2.829], [1.588, 8.305, 6.853], [10.265, 2.373, 4.88], [2.449, 0.144, 8.879], [6.376, 9.404, 0.929]], "N": [[0.593, 3.383, 9.972], [5.584, 5.582, 0.431], [5.456, 7.944, 2.232], [8.021, 8.322, 0.407], [0.626, 3.85, 3.672], [3.916, 2.113, 2.945], [10.205, 0.76, 9.484], [8.623, 2.918, 3.423], [0.943, 6.609, 5.596], [7.267, 10.506, 2.635], [2.872, 3.614, 4.973], [8.657, 5.593, 1.297], [8.158, 8.817, 5.421], [1.353, 1.349, 4.564], [4.947, 10.123, 4.177]], "O": [[1.972, 2.015, 8.183], [10.749, 6.307, 0.019], [4.059, 3.057, 10.393], [1.783, 2.334, 1.64], [2.905, 8.182, 0.591], [6.118, 2.277, 1.279], [10.704, 6.494, 3.086], [2.012, 0.637, 10.75], [3.556, 7.97, 6.998], [8.022, 3.062, 10.598], [2.458, 10.521, 6.83], [7.57, 5.28, 9.437], [6.206, 4.685, 6.064], [8.104, 7.561, 3.134], [4.457, 1.274, 6.353], [9.964, 3.247, 1.218], [9.647, 4.273, 8.311], [1.957, 10.291, 2.463], [5.471, 8.629, 9.983], [3.918, 5.868, 4.867], [7.093, 10.708, 10.166], [8.504, 9.263, 8.109], [5.816, 9.682, 7.464], [2.659, 7.18, 2.856], [4.322, 0.331, 9.366], [2.518, 5.784, 10.523], [4.744, 5.738, 8.56], [10.201, 9.089, 2.97], [5.679, 7.996, 5.599], [10.819, 9.143, 5.854], [7.493, 0.717, 6.587], [10.386, 1.121, 6.621], [9.672, 0.385, 4.332], [6.289, 3.084, 8.397], [6.389, 4.876, 3.372], [2.563, 9.087, 4.771], [4.671, 10.664, 1.513], [8.257, 3.284, 6.128], [0.432, 3.388, 6.405], [9.542, 0.601, 1.401], [9.328, 6.307, 6.724], [2.275, 4.717, 7.718], [1.657, 9.15, 8.815], [6.805, 6.938, 7.606], [0.896, 6.93, 8.287], [8.739, 5.366, 4.465], [6.136, 2.532, 4.517], [10.638, 8.857, 0.001], [3.361, 4.786, 2.424]], "Zr": [[4.553, 3.961, 3.889], [9.136, 10.396, 6.428], [9.692, 7.558, 1.41], [3.472, 9.063, 2.746], [9.636, 7.262, 4.821], [7.903, 5.03, 7.371], [6.872, 6.234, 2.018], [1.92, 5.617, 4.049], [3.607, 1.539, 0.951], [0.915, 10.207, 4.143], [10.621, 2.362, 8.242], [4.796, 6.335, 6.55], [9.544, 4.632, 10.454]]}}, "run_times": ["melt and quench on the learned potential PET-MAD-S 1.6 (with VASP's single points, to correct its pressure), 6 runs (95 to 101 atoms): 4,795 to 7,628 s each on 4 vCPUs (AMD EPYC).", "r²SCAN+rVV10 relaxation in VASP, 6 runs (95 to 101 atoms): 378 to 895 s each on 16 vCPUs (AMD EPYC).", "r²SCAN response to a field in VASP, 4 runs (98 to 101 atoms): 1,254 to 1,779 s each on 16 vCPUs (AMD EPYC, Intel Xeon).", "r²SCAN+rVV10 force constants in VASP, 4 runs (98 to 101 atoms): 670 to 908 s each on 16 vCPUs (AMD EPYC).", "r²SCAN+rVV10 elastic constants in VASP, 6 runs (95 to 101 atoms): 739 to 1,843 s each on 16 vCPUs (AMD EPYC, Intel Xeon).", "HSE06 levels in VASP, 4 runs (98 to 101 atoms): 223 to 368 s each on 16 vCPUs (AMD EPYC, Intel Xeon).", "r²SCAN optical spectrum in VASP, 4 runs (98 to 101 atoms): 653 to 1,394 s each on 16 vCPUs (AMD EPYC)."]}